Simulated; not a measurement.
{"formula": "SrCa5O6", "space_group": "C2/m", "property": "point defect", "of": {"defect": "interstitial Ca"}, "method": {"name": "r²SCAN supercell at one k-point, searched from several starting structures in PBEsol, relaxed in VASP, given its energies by single points in our DFT code, corrected for its size, and set against HSE06's band edges", "program": "VASP 6.6.1 for the supercells' structures, with our DFT code for their energies, our DFT code for the band edges and the permittivity, and pydefect 0.10.1 for the correction", "known_error": "This sort of defect wasn't checked systematically, but donors' levels deeper than 0.1 eV were 0.4 eV from measured ones on average, and anion vacancies' 0.6 eV; formation energies were 0.5 eV off for Schottky and Frenkel pairs, nearly all in halides, and a like calculation of neutral oxygen vacancies was 0.8 eV off. All those tests but the oxygen vacancies' had VASP's energies for the supercells, and not our DFT code's. The cells weren't relaxed again in our DFT code, which would usually change the energies only slightly."}, "notes": ["Charges from +2 to 0 were calculated, in a supercell of 60 atoms whose images lie 9.7 Å apart. There, at one mean-value k-point, away from Γ, VASP relaxed seven defect structures with PBEsol, and then, with r²SCAN, the best at each charge that the defect held. A relaxation stops, often at its first step in the second functional, once it is predicted to gain under 4 meV more in the first or 8 meV in the second, and that gain is counted. One that runs out of steps may have up to 50 meV left. The size correction (after Kumagai and Oba) uses a static permittivity of 15.3 to 15.6 by axis.", "Only its likeliest places were calculated, so a lower one may have been missed. Only the nearest neighbours are listed, so longer bonds may be left out. HSE06 often makes so wide a gap too narrow, by a few tenths of an eV or, in the widest, by over 2 eV, so levels may lie further from one edge or both than is given, and one just inside the true gap may be missed. The edges' error also passes into the formation energies of charged states, and of those with a shallow or localised carrier.", "The remaining notes are on the crystal's structure and ground state.", "The gap in r²SCAN is typically 20 to 30% too narrow, by our tests."], "caution": "Some of these results are doubtful; see the notes after them.", "values": {"host_band_gap_eV": 5.19, "stable_charges": [2, 1, 0], "further_charges_may_be_stable": true, "transition_levels": [{"charges": "+2/+1", "above_valence_band_eV": 5.06, "below_conduction_band_eV": 0.13, "kind": "shallow donor"}, {"charges": "+1/0", "above_valence_band_eV": 5.16, "below_conduction_band_eV": 0.03, "kind": "shallow donor"}], "formation_energy_with_fermi_level_at_valence_band_top_eV": {"+2": -2.0, "+1": 3.07, "0": 8.23}, "formation_energy_with_fermi_level_in_mid_gap_eV": 3.2, "growth_for_these_energies": {"favours_the_defect": "most", "chemical_potentials_from_elements_at_0_K_eV": {"Ca": -0.49}, "in_equilibrium_with": ["the phases into which the crystal would decompose, in its place", "elemental Sr", "solid CaO from the Materials Project", "solid SrO from the Materials Project"]}, "opposite_growth": {"chemical_potentials_from_elements_at_0_K_eV": {"Ca": -5.34}, "in_equilibrium_with": ["the phases into which the crystal would decompose, in its place", "O₂ gas at 1000 K and 1 bar", "solid CaO from the Materials Project"], "adds_to_formation_energy_eV": 4.85}}, "structure": {"cell": {"a": 5.954, "b": 10.314, "c": 5.949, "beta": 109.48}, "sites": [["Sr", "2a", 0, 0, 0], ["Ca", "2d", 0, 0.5, 0.5], ["Ca", "4g", 0, 0.3334, 0], ["Ca", "4h", 0, 0.1683, 0.5], ["O", "4i", 0.2582, 0, 0.7435], ["O", "8j", 0.2433, 0.3281, 0.7462]], "relaxed_in": "r²SCAN", "starting_structure": "a calculated one from the Alexandria database"}, "ground_state": {"method": "r²SCAN", "program": "our DFT code", "energy_above_hull_meV_per_atom": 19, "magnetic_order": "none"}, "notes_on_the_results": {"notes": ["Aligned by the mean electrostatic potential, HSE06's valence-band top lies 0.73 eV below r²SCAN's, and its conduction-band bottom 0.38 eV above r²SCAN's, whose gap is 4.09 eV with the supercell's settings. Unless it is said below, a deep level stays put while those edges move, so its depth changes by that edge's shift.", "The formation energies and levels are from single points in our DFT code with r²SCAN, at the same k-point, on the structures that VASP relaxed: the perfect cell's and the defect's at charges of +2, +1 and 0. The elements' energies are our DFT code's too, as the chemical potentials are. The structures, the spins, the orbitals that decide which states count and the band masses are VASP's. So are r²SCAN's own gap and band edges above.", "The level (+2/+1) is shallow: no deeper state of its electron was found by a search that began in PBEsol, and a hydrogen-like model with a calculated band mass of 0.56 free-electron masses binds it by roughly 0.13 eV. The level (+1/0) is shallow: no deeper state of its electron was found by a search that began in PBEsol, and a hydrogen-like model with a calculated band mass of 0.56 free-electron masses binds it by roughly 0.032 eV.", "At a charge of +2, it has 4 O at 2.12 Å and 4 Ca at 2.55 to 2.58 Å.", "At a charge of 0 it or the atoms near it can rearrange, but the best such structure that was found misses being stable by 0.21 eV where it comes nearest: it has 4 O at 2.14 to 2.18 Å, 3 Ca at 2.51 Å and 1 Sr at 2.57 Å.", "These energies put the crystal 19 meV per atom above its competing phases of other formulas, which is within the functional's error, so it is taken as level with them, which narrows the chemical potentials' range or fixes them. From its element at 0 K, whatever else that would form, it costs 0.49 eV less.", "No run was made at a negative charge, since the search stops where PBEsol shows no level of the defect's own for more electrons, so such a state isn't ruled out.", "O₂ is taken as no richer than at 1000 K and 1 bar, and all else is at 0 K. With the Fermi level less than 1.00 eV above the valence-band top its energy is below zero, so it would form until it had pushed the Fermi level back."]}, "run_times": {"this_property": ["Our DFT code, r²SCAN single point, 5 runs: from 9 s (12 atoms, 60 k-points) to 56 s (61 atoms, 1 k-point, spin-polarised, charged cell) on 4 vCPUs, summing to 2.5 min.", "Our DFT code, HSE06 single point with band energies (12 atoms, 36 k-points, bands at 1 k-point): 34 s on 16 vCPUs (AMD EPYC).", "Our DFT code, r²SCAN single point with band energies (12 atoms, 5×5×5 k-mesh, bands at 4 k-points): 13 s on 4 vCPUs (AMD EPYC).", "Our DFT code, r²SCAN DFPT Γ-point phonons, permittivity and Born charges with their ground state (12 atoms, 60 k-points, further k-points of its own for the field's response): 26 s on 16 vCPUs (AMD EPYC).", "pydefect, finite-size charge corrections, 7 runs: 2 to 3 s each on 4 vCPUs (AMD EPYC), summing to 20 s.", "Its runs, timed or not, include those on the perfect crystal, and any on an element, but not those behind its hull of competing phases."]}}